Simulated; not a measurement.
{"material": "I4₁/amd Sn(110) on Fddd TiSi₂(001)", "family": "joints between two conductors", "design": {"substrate": "TiSi2", "film": "Sn", "fit": 1}, "method": "One abrupt interface between two stoichiometric slabs in vacuum, at 0 K, with the film strained to the substrate. Indices are on the axes of each space group's standard setting. Each crystal was relaxed beforehand in r²SCAN+rVV10 in VASP. The learned potential PET-MAD ranked its faces and endings, and with D3 chose the arrangement, and but for magnetic metals and some other magnets set the film's thinning and inner displacements and each slab's far face, which DFT holds as they are. r²SCAN+rVV10 in our DFT code (PAW, 480 eV, dipole correction) relaxed up to 6 Å on each side of the interface, and the same atoms of each slab alone, for up to three pairs of endings. The values are those of the pair with the highest work of separation less the cost of its two cuts, which is the potential's less what the bare slabs gain in DFT.", "check_against_measurements": {"summary": "The works were compared with published values for 30 pairs. The 6 pairs of solid elements, whose values rest on estimated surface energies, were 0.27 J/m² off (root mean square), but the 24 of a metal on a carbide, nitride or boride, mostly measured as liquid drops and then raised by 28% (the median by which the solid metals' calculated surface energies exceed their liquids' measured surface tensions), were 1.3 J/m² too high on average, and their differences hardly beat predicting none (1.15 against 1.26 J/m²). The work functions of 41 faces, nearly all of elements, were 0.31 eV off, and 0.11 eV too low on average. Works between other compounds, and the distance, are unchecked. About a fifth of the library was added after this comparison: most of its magnets, ordered alloys and semimetals, every crystal of over 24 atoms, and those with Pr, Nd or a noble gas.", "properties": {"work of separation": {"bar": "missed, with an error in a change of 1.18 J/m², against a bar of 0.45 and 1.44 for predicting no change", "least_change_taken_as_resolved": "1.45 J/m²"}, "contact potential": {"bar": "missed, with an error in a change of 0.41 eV, against a bar of 0.30 and 0.82 for predicting no change", "least_change_taken_as_resolved": "0.45 eV"}}}, "warnings": ["Nothing tests how far the two crystals would react in time, or whether this interface could be grown. Other faces, endings or oxygen contents can give very different values."], "substrate": {"formula": "TiSi2", "space_group": "Fddd", "lattice_lengths_A": [4.777, 8.226, 8.508], "face": "(001)", "cells_in_the_ending": 1, "outer_planes_before_relaxing": "TiSi₂, TiSi₂ at 2.1 Å", "on_the_relaxed_bare_face": "each element's outermost atom lies at a depth of 0.0 Å for Ti and 0.0 Å for Si", "bare_work_function_eV": 3.67}, "film": {"formula": "Sn", "space_group": "I4_1/amd", "lattice_lengths_A": [5.836, 5.836, 3.185], "face": "(110)", "cells_in_the_ending": 1, "outer_planes_before_relaxing": "Sn, Sn at 2.1 Å", "note": "The lattice lengths are the unstrained crystal's, and the bare levels the strained film's.", "bare_work_function_eV": 4.54}, "fit": "6 cells of Sn(110) on 4 of TiSi₂(001), with [1-10] along [010], in 78.6 Å² and 108 atoms; the film is strained by +0.0% and −0.3% in the plane and +0.3% along its normal", "values": {"work_of_separation_J_per_m2": 1.65, "shortest_distance_across_A": 2.66, "contact_potential_eV": 0.87}, "standard_errors": {}, "definitions": {"work_of_separation_J_per_m2": "The energy to part the interface into two relaxed slabs, with the film still strained.", "shortest_distance_across_A": "The shortest distance between an atom of the substrate and one of the film.", "contact_potential_eV": "The film's work function less the substrate's, on the bare faces that join."}, "search": ["the learned potential PET-MAD, with D3's dispersion, relaxed 32 placings, and has a work of separation of 1.73 J/m² for this one", "TiSi₂ ends, before relaxing and in one cell of its face, in TiSi₂, TiSi₂ at 2.1 Å", "Sn ends, before relaxing and in one cell of its face, in Sn, Sn at 2.1 Å"], "other_endings": [], "bonding": "shortest distance across 2.66 Å (Sn–Si, the film's atom first); contacts within 1.17 times their covalent radii and 0.7 Å of both atoms' shortest: Sn–Si 5.1 per nm² at 2.66–2.69 Å, Sn–Ti 7.6 per nm² at 2.73–3.10 Å", "structure": {"cell_A": [[7.114, 4.131, 0.0], [-4.798, 8.262, 0.0], [0.0, 0.0, 38.4]], "symbols": "Ti Si Si Ti Si Si Ti Si Si Ti Si Si Ti Si Si Ti Si Si Ti Si Si Ti Si Si Ti Si Si Ti Si Si Ti Si Si Ti Si Si Ti Si Si Ti Si Si Ti Si Si Ti Si Si Ti Si Si Ti Si Si Ti Si Si Ti Si Si Ti Si Si Ti Si Si Ti Si Si Ti Si Si Sn Sn Sn Sn Sn Sn Sn Sn Sn Sn Sn Sn Sn Sn Sn Sn Sn Sn Sn Sn Sn Sn Sn Sn Sn Sn Sn Sn Sn Sn Sn Sn Sn Sn Sn Sn", "substrate_atoms": 72, "positions_from_the_learned_potential_A": [[2.35, 4.13, 7.56], [-0.02, 5.62, 7.58], [2.33, 6.77, 7.58], [-0.02, 4.13, 9.66], [-0.06, 6.88, 9.69], [2.38, 5.51, 9.69], [1.16, 6.2, 11.79], [3.55, 7.6, 11.79], [-1.24, 4.79, 11.79], [3.54, 6.2, 13.89], [1.12, 4.8, 13.9], [1.18, 7.59, 13.9], [2.36, 4.13, 16.0], [-0.01, 5.53, 16.01], [2.32, 6.88, 16.01], [2.35, 8.24, 18.12], [-0.08, 6.84, 18.13], [2.15, 5.56, 18.1], [4.71, 8.26, 7.56], [2.34, 9.75, 7.58], [-2.42, 6.77, 7.58], [2.34, 8.26, 9.66], [2.29, 11.01, 9.69], [-2.38, 5.51, 9.69], [3.51, 10.33, 11.79], [-1.2, 7.6, 11.79], [1.12, 8.92, 11.79], [-1.22, 6.2, 13.88], [3.49, 8.93, 13.9], [-3.57, 7.59, 13.9], [-2.4, 4.15, 16.01], [2.36, 9.66, 16.02], [-2.44, 6.88, 16.01], [-2.44, 8.3, 18.12], [2.32, 10.94, 18.16], [-2.43, 5.61, 18.16], [-0.05, 8.26, 7.56], [2.38, 1.49, 7.58], [-0.07, 10.9, 7.58], [-2.42, 8.26, 9.66], [2.33, 2.75, 9.69], [-0.02, 9.64, 9.69], [3.56, 2.07, 11.79], [5.95, 3.47, 11.79], [-3.64, 8.92, 11.79], [1.14, 10.33, 13.88], [-1.27, 8.93, 13.9], [3.58, 3.46, 13.9], [-0.04, 8.26, 15.99], [-2.41, 9.64, 16.0], [-0.07, 11.0, 16.01], [4.73, 4.15, 18.11], [2.57, 2.69, 18.08], [-0.0, 9.69, 18.12], [7.11, 4.13, 7.56], [4.74, 5.62, 7.58], [-0.02, 2.64, 7.58], [4.73, 4.13, 9.66], [4.69, 6.88, 9.69], [0.02, 1.38, 9.69], [5.91, 6.2, 11.79], [1.19, 3.47, 11.79], [3.52, 4.79, 11.79], [1.18, 2.07, 13.89], [5.89, 4.8, 13.9], [-1.17, 3.46, 13.9], [-4.79, 8.25, 16.0], [4.74, 5.52, 16.01], [-0.02, 2.75, 16.02], [-0.03, 4.12, 18.12], [4.84, 6.86, 18.09], [-0.14, 1.4, 18.09], [-0.49, 9.49, 30.84], [0.88, 11.22, 28.85], [3.49, 2.61, 26.71], [1.4, 10.1, 24.69], [-0.62, 9.47, 22.61], [5.31, 3.29, 20.65], [-3.25, 6.05, 30.84], [-1.88, 7.78, 28.85], [-4.06, 7.43, 26.71], [-1.35, 6.64, 24.65], [3.69, 10.02, 22.62], [-2.14, 7.8, 20.79], [1.11, 6.74, 30.84], [2.47, 8.47, 28.85], [0.29, 8.12, 26.71], [3.0, 7.33, 24.64], [0.9, 6.55, 22.58], [1.81, 8.73, 20.76], [-1.65, 3.3, 30.84], [-0.28, 5.03, 28.85], [-2.46, 4.68, 26.71], [0.27, 3.87, 24.66], [5.27, 7.24, 22.64], [-0.79, 5.01, 20.64], [2.71, 3.99, 30.84], [4.07, 5.72, 28.85], [1.89, 5.36, 26.71], [4.63, 4.57, 24.66], [2.58, 3.91, 22.52], [3.58, 6.05, 20.32], [-0.05, 0.54, 30.84], [1.32, 2.27, 28.85], [-0.86, 1.92, 26.71], [1.85, 1.14, 24.69], [-0.12, 0.55, 22.54], [1.11, 2.32, 20.3]], "relaxed_positions_A": [[2.35, 4.13, 7.56], [-0.02, 5.62, 7.58], [2.33, 6.77, 7.58], [-0.02, 4.13, 9.66], [-0.06, 6.88, 9.69], [2.38, 5.51, 9.69], [1.16, 6.2, 11.79], [3.55, 7.6, 11.79], [-1.24, 4.79, 11.79], [3.54, 6.19, 13.91], [1.13, 4.8, 13.92], [1.18, 7.59, 13.91], [2.36, 4.13, 16.06], [-0.01, 5.55, 16.05], [2.33, 6.87, 16.03], [2.35, 8.24, 18.18], [-0.08, 6.83, 18.21], [2.21, 5.59, 18.16], [4.71, 8.26, 7.56], [2.34, 9.75, 7.58], [-2.42, 6.77, 7.58], [2.34, 8.26, 9.66], [2.29, 11.01, 9.69], [-2.38, 5.51, 9.69], [3.51, 10.33, 11.79], [-1.2, 7.6, 11.79], [1.12, 8.92, 11.79], [-1.22, 6.2, 13.91], [3.5, 8.93, 13.92], [-3.57, 7.59, 13.92], [-2.4, 4.15, 16.06], [2.36, 9.66, 16.05], [-2.43, 6.86, 16.04], [-2.43, 8.3, 18.16], [2.33, 10.9, 18.25], [-2.4, 5.62, 18.24], [-0.05, 8.26, 7.56], [2.38, 1.49, 7.58], [-0.07, 10.9, 7.58], [-2.42, 8.26, 9.66], [2.33, 2.75, 9.69], [-0.02, 9.64, 9.69], [3.56, 2.07, 11.79], [5.95, 3.47, 11.79], [-3.64, 8.92, 11.79], [1.14, 10.33, 13.91], [-1.26, 8.93, 13.91], [3.58, 3.46, 13.92], [-0.04, 8.26, 16.04], [-2.41, 9.66, 16.02], [-0.06, 10.98, 16.05], [4.75, 4.14, 18.18], [2.53, 2.67, 18.15], [-0.0, 9.7, 18.18], [7.11, 4.13, 7.56], [4.74, 5.62, 7.58], [-0.02, 2.64, 7.58], [4.73, 4.13, 9.66], [4.69, 6.88, 9.69], [0.02, 1.38, 9.69], [5.91, 6.2, 11.79], [1.19, 3.47, 11.79], [3.52, 4.79, 11.79], [1.18, 2.07, 13.91], [5.9, 4.8, 13.92], [-1.18, 3.46, 13.92], [-4.79, 8.25, 16.07], [4.74, 5.53, 16.04], [-0.01, 2.75, 16.04], [-0.03, 4.12, 18.18], [4.8, 6.83, 18.14], [-0.1, 1.45, 18.15], [-0.67, 9.57, 30.95], [0.7, 11.3, 28.95], [3.31, 2.68, 26.82], [1.4, 10.01, 24.76], [-0.68, 9.52, 22.66], [5.39, 3.24, 20.71], [-3.43, 6.12, 30.95], [-2.06, 7.86, 28.95], [-4.24, 7.5, 26.82], [-1.35, 6.56, 24.73], [3.59, 10.13, 22.72], [-2.16, 7.78, 20.82], [0.93, 6.81, 30.95], [2.29, 8.54, 28.95], [0.11, 8.19, 26.82], [3.0, 7.23, 24.76], [0.87, 6.57, 22.7], [1.84, 8.65, 20.85], [-1.83, 3.37, 30.95], [-0.46, 5.1, 28.95], [-2.64, 4.75, 26.82], [0.24, 3.79, 24.78], [5.18, 7.36, 22.72], [-0.81, 5.06, 20.67], [2.52, 4.06, 30.95], [3.89, 5.79, 28.95], [1.71, 5.44, 26.82], [4.61, 4.47, 24.79], [2.5, 3.93, 22.73], [3.61, 5.99, 20.39], [-0.23, 0.62, 30.95], [1.14, 2.35, 28.95], [-1.04, 2.0, 26.82], [1.86, 1.05, 24.76], [-0.28, 0.69, 22.69], [1.1, 2.32, 20.39]], "largest_force_eV_per_A": 0.051}, "run_times": ["structure search with the learned potential PET-MAD and D3 (108 atoms): 114 s on 16 vCPUs (AMD EPYC).", "r²SCAN+rVV10 relaxation of a slab in our DFT code, 3 runs (36 to 108 atoms): 27 to 105 s each on 16 vCPUs (AMD EPYC).", "r²SCAN+rVV10 single point of a slab in our DFT code, 3 runs (36 to 108 atoms): 17 to 158 s each on 16 vCPUs (AMD EPYC)."]}